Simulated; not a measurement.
{"formula": "CaMg5Bi4", "space_group": "P-3m1", "property": "electronic permittivity and Born charges", "method": {"name": "HSE06 perturbation theory, with the ions held, on the structure from r²SCAN+rVV10", "program": "dft", "known_error": "In our tests of HSE06 on 19 crystals without moments, the electronic permittivity was typically 2% from the measured one, and at worst 35% too low."}, "notes": ["The structure's stability wasn't tested in HSE06.", "The remaining notes are on the crystal's structure and ground state.", "Without spin–orbit coupling, the gap in r²SCAN+rVV10 of a compound of Pb, Bi or Po can be far wider than the real one, as it is in PbTe and Bi₂Te₃.", "With spin–orbit coupling a gap in r²SCAN+rVV10 is usually too narrow, so it needn't be nearer the real one than the gap without."], "caution": "Some of these results are doubtful; see the notes after them.", "values": {"electronic_permittivity": null, "refractive_index": null, "principal_refractive_indices": null, "birefringence": null, "reflectance_below_the_gap": null, "electronic_polarisability_Å3_per_formula_unit": null, "electronic_permittivity_tensor": null, "born_charges_e": null}, "structure": {"cell": {"a": 4.69, "c": 15.036}, "sites": [["Ca", "1a", 0, 0, 0], ["Mg", "1b", 0, 0, 0.5], ["Mg", "2d", "1/3", "2/3", 0.1919], ["Mg", "2d", "1/3", "2/3", 0.6795], ["Bi", "2d", "1/3", "2/3", 0.3911], ["Bi", "2d", "1/3", "2/3", 0.8766]], "relaxed_in": "r²SCAN+rVV10", "starting_structure": "a calculated one, made by putting other elements into a structure from the Materials Project or the Crystallography Open Database and relaxing it with the learned potential PET-OMat"}, "ground_state": {"method": "r²SCAN+rVV10", "program": "dft", "energy_above_hull_meV_per_atom": 1, "magnetic_order": "none"}, "notes_on_the_results": {"notes": ["Those differ slightly, which adds to the error of any difference between the runs, and can by itself fail a check.", "The numbers that follow are only as calculated, and are too unsure to count as results. The response to a field didn't converge with the k-points of our usual mesh, and no finer one was run.", "Electronic permittivity ε∞, with the ions held: 11.81 in the plane of a and b and 12.34 along c, with a mean of 11.98. Well below the gap and above the vibrations, the mean gives a refractive index of 3.462, and the birefringence is 0.077, with the higher index for a field along c.", "Born charges in e, as means over directions: Ca +2.69 (principal values +2.36, +2.36 and +3.33), Mg1 +3.21 (principal values +2.74, +3.44 and +3.44), Mg2 +1.66, Mg3 +1.90, Bi1 −3.31 (principal values −3.53, −3.53 and −2.87), Bi2 −3.19 (principal values −3.56, −3.01 and −3.01).", "Where the gap without exact exchange is narrow or closed, as it is here, HSE06's electronic permittivity can be far off.", "Spin–orbit coupling closes the gap in r²SCAN+rVV10, so these values, which leave it out, may be far off."]}, "run_times": {"this_property": ["HSE06 single point (10 atoms, 36 k-points): 18 s on 16 vCPUs (Intel Xeon).", "HSE06 DFPT permittivity and Born charges with their ground state (10 atoms, 36 k-points): 6.6 min on 32 vCPUs (Intel Xeon).", "r²SCAN DFPT permittivity and Born charges with their ground state (10 atoms, 36 k-points): 39 s on 16 vCPUs (Intel Xeon).", "r²SCAN DFPT permittivity and Born charges with their ground state (10 atoms, 192 k-points, 720-point k-mesh for the density and further k-points of its own for the field's response): 2.1 min on 16 vCPUs (AMD EPYC).", "Together these used 4.3 vCPU-hours."]}}